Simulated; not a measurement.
{"formula": "Sb5O7I", "space_group": "P2_1/c", "property": "relaxed structure and ground state", "method": {"name": "PBE", "program": "VASP 6.6.1", "in_general": "The crystal is relaxed with density functional theory in VASP, a plane-wave PAW code, using PBE, a GGA functional, with spin. DFT starts from a learned potential's guess (PET-MAD or PET-OMat) where that lies near the starting structure, and from the starting structure too where the guess goes far. A few collinear magnetic orders are tried wherever a moment survives, and the relaxation keeps the starting symmetry unless such an order lowers it. All this is at 0 K, for perfectly ordered crystals, without zero-point energy, spin–orbit coupling, a Hubbard U or long-range dispersion forces. VASP gives the energies, forces and stresses, and our own optimiser moves the atoms and the cell, with the stress corrected for the finite cutoff.", "caveats": ["Spin–orbit coupling, which is left out, may narrow this gap. In our tests on 207 iodides, pooled over methods from PBE and r²SCAN to hybrids and G₀W₀, it took 0.2 eV off the gap in the median, and up to 0.5."]}, "values": {"volume_Å3_per_atom": 21.33, "density_g_per_cm3": 5.08, "formation_energy_eV_per_atom": -1.181, "band_gap_eV": 2.62, "least_direct_gap_eV": 2.69, "magnetic_order": "none"}, "structure": {"cell": {"a": 7.1, "b": 13.308, "c": 13.901, "beta": 122.38}, "sites": [["Sb", "4e", 0.065, 0.2342, 0.1025], ["Sb", "4e", 0.3427, 0.2433, 0.442], ["Sb", "4e", 0.3161, 0.5621, 0.0687], ["Sb", "4e", 0.3237, 0.5562, 0.5686], ["Sb", "4e", 0.3373, 0.7385, 0.2472], ["O", "4e", 0.01, 0.6097, 0.4895], ["O", "4e", 0.1012, 0.6792, 0.0377], ["O", "4e", 0.3477, 0.2527, 0.5922], ["O", "4e", 0.3942, 0.6659, 0.4904], ["O", "4e", 0.4351, 0.6363, 0.7095], ["O", "4e", 0.4667, 0.6226, -0.0051], ["O", "4e", 0.4831, 0.1449, 0.2874], ["I", "4e", 0.0591, 0.0072, 0.7283]], "relaxed_in": "PBE", "starting_structure": "a measured one from the Crystallography Open Database", "before_relaxation": {"space_group": "P2_1/c", "cell": {"a": 6.772, "b": 12.726, "c": 13.392, "beta": 120.1}, "sites": [["Sb", "4e", 0.0404, 0.2379, 0.0939], ["Sb", "4e", 0.3243, 0.2419, 0.4316], ["Sb", "4e", 0.3278, 0.5523, 0.0819], ["Sb", "4e", 0.3326, 0.5504, 0.5758], ["Sb", "4e", 0.3494, 0.7447, 0.2619], ["O", "4e", 0.0258, 0.6164, 0.5074], ["O", "4e", 0.0916, 0.6661, 0.0389], ["O", "4e", 0.3351, 0.2486, 0.5853], ["O", "4e", 0.4076, 0.6659, 0.4989], ["O", "4e", 0.4617, 0.6346, 0.7175], ["O", "4e", 0.4736, 0.62, 0.0048], ["O", "4e", 0.4847, 0.141, 0.2787], ["I", "4e", 0.0305, 0.0048, 0.746]]}}, "measured": ["Measured at an unlisted temperature: a = 6.772 Å, b = 12.726 Å, c = 13.392 Å and β = 120.10° (Krämer, Acta Crystallographica B 31, 234, 1975; COD 2106366). The relaxed volume is 11.1% larger. In the measured cell, the relaxed fractional coordinates put the farthest atom 0.38 Å from its measured place."], "notes_on_the_results": {"notes": ["Relaxed Sb₅O₇I: space group P2_1/c, 52 atoms in the primitive cell, 21.33 Å³ per atom, 5.08 g/cm³", "Neighbours: Sb1 has 3 O (1 at 1.98, 1 at 2.01 and 1 at 2.09 Å), 4 Sb at 3.44 to 3.70 Å and 1 I at 3.87 Å [4 more O at 2.94 to 3.77 Å]. Sb2 has 3 O (1 at 1.98, 1 at 1.99 and 1 at 2.07 Å), 6 Sb at 3.48 to 4.08 Å and 2 I at 4.18 and 4.20 Å [5 more O at 3.10 to 3.90 Å]. Sb3 has 3 O (1 at 2.01, 1 at 2.05 and 1 at 2.06 Å), 3 Sb (1 at 3.36, 1 at 3.48 and 1 at 3.67 Å) and 2 I at 3.59 and 3.67 Å [2 more O at 3.27 to 3.71 Å]. Sb4 has 3 O (1 at 1.98, 1 at 2.01 and 1 at 2.04 Å), 5 Sb (3 at 3.44 to 3.66 and 2 at 4.15 to 4.20 Å) and 2 I at 3.79 and 4.14 Å [5 more O at 3.02 to 4.05 Å]. Sb5 has 4 O (3 at 1.98 to 2.16 and 1 at 2.59 Å), 4 Sb (1 at 3.36, 1 at 3.59 and 2 at 3.66 Å) and 1 I at 3.76 Å [3 more O at 3.33 to 3.66 Å]. O1, O4, O5, O6 and O7 have 2 Sb at 1.98 to 2.05 Å (112 to 135° apart). O2 has 3 Sb (1 at 2.01, 1 at 2.06 and 1 at 2.59 Å, the nearest two 128° apart). O3 has 3 Sb (1 at 2.07, 1 at 2.09 and 1 at 2.16 Å). I has 8 Sb at 3.59 to 4.20 Å.", "The strongest bonds, judged by their lengths, began as layers and now form a three-dimensional network. A bond that joins them, Sb–I, has shortened from 3.85 to 3.59 Å.", "Formation energy: −1.181 eV per atom, from rhombohedral Sb (space group R-3m), O₂ molecules and solid I₂ (space group Cmce).", "Magnetism: no moments survive from a start with parallel spins.", "Band gap (PBE): 2.62 eV, indirect, from a point near k = (0.08, 0, 0.34) to the zone-boundary point k = (0.5, 0, −1). The least direct gap is 2.69 eV, at Γ. Spin–orbit coupling, which is left out, may narrow this gap. In our tests on 207 iodides, pooled over methods from PBE and r²SCAN to hybrids and G₀W₀, it took 0.2 eV off the gap in the median, and up to 0.5. Here k is in the reciprocal axes of the conventional cell."]}, "run_times": {"this_calculation": ["The learned potential PET-MAD, first guess at the structure, which DFT may not use (52 atoms): 21 s on 4 vCPUs (AMD EPYC).", "VASP, PBE single point (52 atoms, 6 k-points, spin-polarised, light settings): 32 min on 32 vCPUs (Intel Xeon).", "The learned potential PET-OMat, finite-difference Hessian to precondition DFT's relaxation, 2 runs (52 atoms): 20 to 21 s each on 4 vCPUs (AMD EPYC).", "VASP, PBE relaxation, 2 runs (52 atoms): 78 min (24 k-points, 3 steps) and 84 min (6 k-points, 10 steps) on 32 vCPUs (Intel Xeon).", "VASP, PBE single point with band energies (52 atoms, 8 k-points, bands at 113 k-points): 3.6 h on 32 vCPUs (Intel Xeon).", "Together these used 220 vCPU-hours."]}}